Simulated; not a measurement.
{"formula": "C9H6Cd2Cl3N7", "space_group": "P2_1", "property": "relaxed structure and formation energy", "method": {"name": "r²SCAN+rVV10", "program": "dft", "known_error": "On molecular and organic crystals with hydrogen in our tests, none with a Hubbard U, it put 14 formation energies 0.1 eV per atom below their measured enthalpies, and made volumes 5% too small, on average. Its competing phases and elements may have used any of our builds. Put on one zero, their energies agreed within 0.13 meV per atom in nine of ten, but about one magnetic run in fifty ended in another state."}, "notes": ["The hull is built from a list of measured and predicted phases of these elements, in the same method. Most of those were relaxed by a learned potential and then loosely by DFT, which in a few left the potential's cell as it was.", "The formation energy leaves out zero-point energy, which matters with so much hydrogen.", "An organic compound can lie far above the hull and still keep, since its bonds change only over high barriers.", "The groups are judged by their atoms' distances, and leave out bonds to metals.", "A label such as Cd1 counts that element's sites, in the structure's order.", "The formation energy is relative to hcp Cd, graphite, N₂ molecules, H₂ molecules and Cl₂ molecules.", "Our list of phases has no other structure of this formula, so none was compared.", "The gap in r²SCAN+rVV10 is typically 20 to 30% too narrow, by our tests."], "structure": {"cell": {"a": 6.85, "b": 7.295, "c": 14.095, "beta": 92.19}, "sites": [["Cd", "2a", 0.1587, 0, 0.0759], ["Cd", "2a", 0.306, 0.2577, 0.8439], ["C", "2a", 0.0241, 0.2612, 0.6459], ["C", "2a", 0.128, 0.328, 0.3662], ["C", "2a", 0.1826, 0.3536, 0.2737], ["C", "2a", 0.2709, 0.3044, 0.4379], ["C", "2a", 0.3202, 0.2393, 0.6107], ["C", "2a", 0.3794, 0.3537, 0.2521], ["C", "2a", 0.4345, 0.365, 0.1536], ["C", "2a", 0.4689, 0.3062, 0.4177], ["C", "2a", 0.4782, 0.83, 0.6754], ["N", "2a", 0.0198, 0.2929, 0.5541], ["N", "2a", 0.2058, 0.2264, 0.6839], ["N", "2a", 0.2115, 0.2785, 0.532], ["N", "2a", 0.3443, 0.2734, 0.0825], ["N", "2a", 0.4138, 0.9217, 0.9718], ["N", "2a", 0.4149, 0.9593, 0.8792], ["N", "2a", 0.4426, 0.3121, 0.0054], ["H", "2a", -0.0239, 0.326, 0.384], ["H", "2a", 0.105, 0.7654, 0.3125], ["H", "2a", 0.0722, 0.3736, 0.2177], ["H", "2a", 0.3259, 0.8252, 0.6932], ["H", "2a", 0.4182, 0.7883, 0.527], ["H", "2a", 0.4765, 0.2231, 0.6135], ["Cl", "2a", 0.0185, 0.6484, 0.0765], ["Cl", "2a", 0.1496, 0.5797, 0.837], ["Cl", "2a", 0.3708, 0.881, 0.2195]], "relaxed_in": "r²SCAN+rVV10", "before_relaxation": {"source": "a measured one from the Crystallography Open Database", "space_group": "P2_1", "cell": {"a": 6.834, "b": 7.417, "c": 14.147, "beta": 92.38}, "sites": [["Cd", "2a", 0.1611, 0, 0.0758], ["Cd", "2a", 0.3066, 0.2544, 0.8441], ["C", "2a", 0.0277, 0.2625, 0.6454], ["C", "2a", 0.1332, 0.3273, 0.3675], ["C", "2a", 0.188, 0.3522, 0.2754], ["C", "2a", 0.2751, 0.3, 0.4378], ["C", "2a", 0.3204, 0.2391, 0.6112], ["C", "2a", 0.3829, 0.3477, 0.2533], ["C", "2a", 0.4381, 0.3604, 0.1542], ["C", "2a", 0.4707, 0.2949, 0.4177], ["C", "2a", 0.4754, 0.8188, 0.6749], ["N", "2a", 0.023, 0.2905, 0.5542], ["N", "2a", 0.2069, 0.2299, 0.6846], ["N", "2a", 0.2143, 0.2757, 0.5328], ["N", "2a", 0.3497, 0.2664, 0.0842], ["N", "2a", 0.4139, 0.9202, 0.9711], ["N", "2a", 0.4157, 0.9586, 0.8782], ["N", "2a", 0.4464, 0.3081, 0.0063], ["H", "2a", 0.0016, 0.3291, 0.3817], ["H", "2a", 0.0843, 0.765, 0.3195], ["H", "2a", 0.0925, 0.3722, 0.2278], ["H", "2a", 0.3437, 0.8154, 0.6891], ["H", "2a", 0.4345, 0.7756, 0.5343], ["H", "2a", 0.4554, 0.2223, 0.6142], ["Cl", "2a", 0.0135, 0.6486, 0.0755], ["Cl", "2a", 0.1482, 0.5714, 0.8393], ["Cl", "2a", 0.3692, 0.8724, 0.2166]]}}, "values": {"formation_energy_eV_per_atom": -0.168, "energy_above_hull_meV_per_atom": 222, "cohesive_energy_eV_per_atom": 4.74, "band_gap_eV": 3.51, "gap_is_direct": false, "least_direct_gap_eV": 3.54, "density_g_per_cm3": 2.56, "volume_Å3_per_atom": 13.03, "magnetic_order": "none", "covalent_groups_of_non_metals_per_formula_unit": {"C9H6N7": 1}, "dimensions_of_bonding": 3, "is_polar": true, "nearest_neighbours_Å": {"C–H": 1.08, "N–N": 1.3, "C–N": 1.31, "C–C": 1.38, "Cd–N": 2.34, "H–Cl": 2.44, "Cd–Cl": 2.55}, "neighbours": {"Cd1": "2 N at 2.36 and 2.39 Å and 4 Cl at 2.55 to 2.74 Å [CdN₂Cl₄ octahedron, angles 80 to 104°]", "Cd2": "3 N (1 at 2.34, 1 at 2.35 and 1 at 2.46 Å) and 3 Cl (2 at 2.58 and 1 at 2.65 Å) [CdN₃Cl₃ octahedron, angles 81 to 101°]", "C1 and C5": "1 H at 1.08 Å and 2 N at 1.31 to 1.36 Å (N–C–N 109 to 114°)", "C2, C3, C8 and C9": "1 H at 1.08 Å and 2 C at 1.38 to 1.40 Å (C–C–C 119 to 121°)", "C4": "2 C at 1.39 and 1.40 Å and 1 N at 1.42 Å", "C6": "3 C (1 at 1.39, 1 at 1.40 and 1 at 1.46 Å)", "C7": "2 N at 1.34 Å and 1 C at 1.46 Å", "N1": "1 C at 1.31 Å and 1 N at 1.36 Å (C–N–N 103°)", "N2": "2 C at 1.32 and 1.36 Å (104° apart) and 1 Cd at 2.34 Å", "N3": "2 C at 1.34 and 1.42 Å and 1 N at 1.36 Å", "N4 and N6": "1 N at 1.33 Å, 1 C at 1.34 Å (N–N–C 105 to 106°) and 1 Cd at 2.35 to 2.36 Å", "N5 and N7": "2 N at 1.30 to 1.33 Å (109 to 110° apart) and 1 Cd at 2.39 to 2.46 Å", "H1, H2, H3, H4, H5 and H6": "1 C at 1.08 Å", "Cl1": "3 Cd (1 at 2.65, 1 at 2.66 and 1 at 2.74 Å)", "Cl2": "2 Cd at 2.55 and 2.58 Å (97° apart)", "Cl3": "1 H at 2.44 Å (bonded to another atom) and 2 Cd at 2.58 and 2.60 Å (Cd–Cl–Cd 108°)"}, "shortest_distances_of_other_pairs_Å": {"Cd–Cd": 3.85}, "lowest_mixture_of_other_formulas": [{"formula": "Cd(NH3)2Cl2", "space_group": "C2/m", "share_of_atoms": 0.407, "formation_energy_eV_per_atom": -0.738, "structure_is_from": "the Materials Project"}, {"formula": "C", "share_of_atoms": 0.315}, {"formula": "N2", "space_group": "P4_2/mnm", "share_of_atoms": 0.148, "formation_energy_eV_per_atom": -0.047, "structure_is_from": "the Materials Project"}, {"formula": "CdCN2", "space_group": "R-3m", "share_of_atoms": 0.074, "formation_energy_eV_per_atom": -0.051, "structure_is_from": "the Materials Project"}, {"formula": "CdCl2", "space_group": "R-3m", "share_of_atoms": 0.056, "formation_energy_eV_per_atom": -1.429, "structure_is_from": "the Materials Project"}], "energy_above_that_mixture_meV_per_atom": 222}, "measured": ["Measured at an unlisted temperature: a = 6.834 Å, b = 7.417 Å, c = 14.147 Å and β = 92.38° (Du et al., RSC Adv., 2016; COD 7226824). The relaxed volume is 1.8% smaller. In the measured cell, the relaxed fractional coordinates put every atom but H within 0.07 Å of its measured place, and every H within 0.20 Å. A measured place of H is often rough, above all where it was found with X-rays, which hardly see H and put it too near the atom that it is bonded to."], "notes_on_the_results": {"notes": ["DFT reaches this structure both by itself and after a learned potential has taken the relaxation's first steps. No distortion of lower symmetry was looked for, except any that an order of spins or orbitals brings, so the crystal may be unstable against one.", "Through its 2 N and 4 Cl, Cd1 shares an edge with 1 Cd, and corners with 4 Cd (Cd–Cl–Cd 96 to 122°). Through its 3 N and 3 Cl, Cd2 shares an edge with 1 Cd, and corners with 2 Cd (Cd–Cl–Cd 96 to 108°). That count leaves out C.", "No moments survive from a start with parallel spins.", "The band gap is indirect, from Γ to the zone-boundary point k = (0.5, 0, 0). The least direct gap lies at a point near k = (0.43, 0, 0.17). Here k is in the reciprocal axes of the conventional cell."]}, "run_times": {"relaxation_and_ground_state": ["The learned potential PET-MAD, first guess at the structure, which DFT may not use (54 atoms): 36 s on 4 vCPUs (AMD EPYC).", "r²SCAN+rVV10 single point, 3 runs (54 atoms): from 23 s (18 k-points, spin-polarised) to 35 s (75 k-points) on 16 vCPUs (AMD EPYC), summing to 82 s.", "r²SCAN+rVV10 relaxation, 2 runs (54 atoms): 25 s (8 k-points, 10 steps) and 56 s (18 k-points, 14 steps) on 16 vCPUs (AMD EPYC).", "r²SCAN+rVV10 single point with band energies, 3 runs (54 atoms, 18 k-points): from 20 s (bands at 23 k-points) to 39 s (bands at 43 k-points) on 16 vCPUs (AMD EPYC), summing to 80 s.", "Together these used 67 vCPU-minutes."]}}